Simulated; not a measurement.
{"formula": "ScGa2Al", "space_group": "P4/mmm", "property": "electric field gradients and quadrupole couplings", "method": {"name": "r²SCAN", "program": "dft", "known_error": "In our tests on 74 crystals, 83 quadrupole couplings of various elements lay typically 10% from the measured ones, and within 25% four times in five, though small ones can be far off."}, "notes": ["The gradients are for atoms at rest. Vzz is the tensor's principal value of largest size. A coupling is the size of eQVzz/h, for the isotope's tabulated quadrupole moment Q (Stone, IAEA, INDC(NDS)-0833, 2021)."], "caution": "Some of these results are doubtful; see the notes after them.", "values": {"sites": {"Sc": {"Vzz_1e21_V_per_m2": -0.09, "asymmetry": 0.0, "isotope": "45Sc", "quadrupole_coupling_size_MHz": 0.486, "highest_NQR_line_MHz": 0.104}, "Ga": {"Vzz_1e21_V_per_m2": 6.43, "asymmetry": 0.53, "isotope": "69Ga", "quadrupole_coupling_size_MHz": 26.6, "highest_NQR_line_MHz": 13.9}, "Al": {"Vzz_1e21_V_per_m2": 2.07, "asymmetry": 0.0, "Vzz_axis": "along c", "isotope": "27Al", "quadrupole_coupling_size_MHz": 7.33, "highest_NQR_line_MHz": 2.2}}}, "structure": {"cell": {"a": 4.085, "c": 4.023}, "sites": [["Sc", "1a", 0, 0, 0], ["Ga", "2e", 0, 0.5, 0.5], ["Al", "1c", 0.5, 0.5, 0]], "relaxed_in": "r²SCAN", "starting_structure": "a calculated one from the Alexandria database"}, "ground_state": {"method": "r²SCAN", "program": "dft", "energy_above_hull_meV_per_atom": 2, "magnetic_order": "none"}, "notes_on_the_results": {"notes": ["By Löwdin's projections, Al's p orbital along the axis of Vzz holds 0.59 electrons, and the two across it 0.74 each on average. These counts move charge from anions to cations, so they compare only between sites with like neighbours, and to about 0.03 electron. In our tests an imbalance of under 0.2 electron followed the gradient poorly.", "At Sc and Ga, a coarser mesh of k-points may change the gradient by up to a quarter, or by 0.04 × 10²¹ V/m² where it is small."]}, "run_times": {"this_property": ["r²SCAN single point with electric field gradients (4 atoms, 14,896 k-points): 14 s on 16 vCPUs (Intel Xeon).", "r²SCAN single point with electric field gradients (4 atoms, 5,488 k-points): 25 s on 4 vCPUs (Intel Xeon).", "r²SCAN single point (4 atoms, 3,168 k-points): 11 s on 4 vCPUs (AMD EPYC).", "Together these used 6.1 vCPU-minutes."]}}